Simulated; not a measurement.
{"formula": "Hf2ZrAgN", "space_group": "P4/mmm", "property": "Bader charges", "method": {"name": "r²SCAN, with Bader's analysis of the density", "program": "our DFT code", "known_error": "In our tests on over 100 crystals, our DFT code's and VASP's mean charges of an element differed by 0.01 e in the median, and by about 0.3 e at most, in perchlorates, where our DFT code's match a calculation with all the electrons."}, "notes": ["A Bader charge is not an oxidation state: in a salt it's usually smaller, and in an alloy it also counts how the atoms share the space.", "Our own script averages the atoms' charges, and gives any maximum of the density on a bond between two like atoms of a non-metal or metalloid to those atoms.", "Electrons between the atoms, as in an electride, count as an atom's unless the density has a maximum there.", "The values leave out spin–orbit coupling."], "structure": {"cell": {"a": 4.404, "c": 4.468}, "sites": [["Hf", "2e", 0, 0.5, 0.5], ["Zr", "1a", 0, 0, 0], ["Ag", "1c", 0.5, 0.5, 0], ["N", "1b", 0, 0, 0.5]], "relaxed_in": "r²SCAN", "starting_structure": "a calculated one from the Alexandria database"}, "values": {"mean_charges_e": {"Hf": 1.3, "Zr": 1.37, "Ag": -1.81, "N": -2.16}, "mean_basin_volumes_Å3": {"Hf": 16.2, "Zr": 15.4, "Ag": 26.9, "N": 12.0}}, "ground_state": {"method": "r²SCAN", "program": "our DFT code", "energy_above_hull_meV_per_atom": 82, "magnetic_order": "none"}, "run_times": {"this_property": ["Our DFT code, r²SCAN single point with Bader charges (5 atoms, 1,008 k-points): 24 s on 4 vCPUs (Intel Xeon)."]}}